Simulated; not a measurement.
{"formula": "InAl7N8", "space_group": "Cm", "property": "a dopant's or impurity's charge states, levels and formation energy", "of": {"defect": "interstitial Co"}, "series": ["Guests between the atoms in InAl7N8 (Cm)", "Co between the atoms in different crystals"], "results": {"r²SCAN": {"method": {"name": "r²SCAN supercell at one k-point, searched from several starting structures in PBEsol, corrected for its size, and set against HSE06's band edges, with the energies of the states that are stable or nearly so from a larger supercell of 128 atoms", "program": "VASP 6.6.1 for the supercells and the alignment of the band edges, and our DFT code for the host's permittivities, gap in HSE06 and competing phases, with our own scripts for the search, the relaxations and the size correction", "known_error": "As it's run here, against 10 measured levels of interstitials (all in Si or Ge), this method was 0.08 eV off on average, or 7% of the gap (18% at worst), where guessing mid-gap is 27% off. Any that it didn't find in the gap (2) count as at its edge. That passed our mark. The tests of the method as it's run here weren't blind: the calculation, and our rules for which values count, were refined after results on those cases had been seen, though nothing was fitted to them. Formation energies were checked only for 8 interstitial 3d metals in Si, and were 0.43 eV (16%) from measured ones on average, and mostly too low.", "formation_energies": "They are VASP's, all lowered by 0.06 eV, which is our DFT code's difference from it on single points at a charge of +1, each with its own elements. That is because VASP's PAW files here are lighter."}, "values": {"host_band_gap_in_HSE06_eV": 4.53, "stable_charges": [3, 2, 1, 0, -1], "further_charges_may_be_stable": true, "transition_levels": [{"charges": "+3/+2", "above_valence_band_eV": 0.97, "below_conduction_band_eV": 3.56}, {"charges": "+2/+1", "above_valence_band_eV": 1.61, "below_conduction_band_eV": 2.92}, {"charges": "+1/0", "above_valence_band_eV": 3.62, "below_conduction_band_eV": 0.91}, {"charges": "0/-1", "above_valence_band_eV": 4.21, "below_conduction_band_eV": 0.32}], "formation_energy_with_fermi_level_at_valence_band_top_eV": {"+3": -0.62, "+2": 0.35, "+1": 1.96, "0": 5.59, "-1": 9.79, "-2": 15.15}, "formation_energy_with_fermi_level_in_mid_gap_eV": 4.23, "growth_for_these_energies": {"chemical_potentials_from_elements_at_0_K_eV": {"Co": -0.07}, "in_equilibrium_with": ["the phases into which the crystal would decompose, in its place", "elemental In", "solid CoIn₃ from the Materials Project", "solid InN from the Materials Project"]}, "unpaired_electrons": {"+3": 0, "+2": 1, "+1": 2, "0": 1, "-1": 0}, "capture_of_a_carrier": {"charge_before": 2, "captures": "electron", "zero_phonon_line_eV": 2.92, "relaxation_energy_eV": 0.82, "mean_phonon_energy_meV": null, "huang_rhys_factor": null, "classical_barrier_to_nonradiative_capture_eV": null, "emission_peak_if_radiative_eV": 2.1, "emission_width_at_300_K_eV": null}}, "bader_charges": {"method": "Bader's partition of r²SCAN's density in our DFT code, on VASP's structures and spins, in units of e. They are usually much smaller than formal charges.", "by_the_cell's_charge": {"+3": {"guest": 0.89, "nearest_neighbours": [{"element": "Al", "count": 3, "mean_charge": 2.49, "in_the_perfect_crystal": 2.5}, {"element": "N", "count": 6, "mean_charge": -2.15, "in_the_perfect_crystal": -2.34}]}, "+2": {"guest": 0.69, "nearest_neighbours": [{"element": "Al", "count": 3, "mean_charge": 2.49, "in_the_perfect_crystal": 2.5}, {"element": "N", "count": 6, "mean_charge": -2.22, "in_the_perfect_crystal": -2.34}]}, "+1": {"guest": 0.35, "nearest_neighbours": [{"element": "Al", "count": 6, "mean_charge": 2.49, "in_the_perfect_crystal": 2.5}, {"element": "N", "count": 6, "mean_charge": -2.3, "in_the_perfect_crystal": -2.38}]}, "0": {"guest": -0.37, "nearest_neighbours": [{"element": "Al", "count": 2, "mean_charge": 2.46, "in_the_perfect_crystal": 2.5}, {"element": "N", "count": 3, "mean_charge": -2.26, "in_the_perfect_crystal": -2.41}]}, "−1": {"guest": -0.87, "nearest_neighbours": [{"element": "Al", "count": 3, "mean_charge": 2.46, "in_the_perfect_crystal": 2.5}, {"element": "N", "count": 3, "mean_charge": -2.29, "in_the_perfect_crystal": -2.41}]}}}, "second_code": {"method": "Our DFT code repeated the stable states in r²SCAN as single points on VASP's structures and spins, with its own PAW files and its own energies of the elements. It then searched each for a lower electronic state, with the spin free and the atoms held. The structures, the band edges, any change in a larger supercell and any hydrogen-like estimate are taken from the first calculation, so those aren't checked.", "levels_above_valence_band": {"(+3/+2)": {"VASP_eV": 0.97, "dft_eV": 0.98, "difference_as_percent_of_the_gap": 0.2}, "(+2/+1)": {"VASP_eV": 1.61, "dft_eV": 1.63, "difference_as_percent_of_the_gap": 0.5}, "(+1/0)": {"VASP_eV": 3.62, "dft_eV": 3.67, "difference_as_percent_of_the_gap": 0.9}, "(0/−1)": {"VASP_eV": 4.21, "dft_eV": 4.24, "difference_as_percent_of_the_gap": 0.7}}, "formation_energy_from_the_elements_in_mid_gap": {"VASP_eV": 4.21, "dft_eV": 4.15, "difference_as_percent": -1.3}, "search_by_charge": {"+3": "It found no state more than 0.05 eV lower.", "+2": "It found no state more than 0.05 eV lower.", "+1": "It found no state more than 0.05 eV lower.", "0": "It found no state more than 0.05 eV lower.", "−1": "It found no state more than 0.05 eV lower."}}, "g0w0": {"method": "Our DFT code ran G₀W₀ from r²SCAN, without spin–orbit coupling, on the host's own cell, with a k-mesh of 3×3×3, and on the defect's closed shells, with the supercell's 64 sites and one k-point. A closed shell's quasiparticle gives the level with the atoms held, and our own code corrects that for the cell's size, taking its charge as a point. VASP's energy of the relaxation that follows is added where an electron leaves, and subtracted where one arrives. A level that takes several electrons at once is the mean of its steps. These levels weren't converged in the cell's size or checked against measurements, and a d or f level can depend strongly on the functional from which G₀W₀ starts.", "host's_gap_eV": 5.17, "levels": {"(+3/+2)": {"r²SCAN's_level_as_percent_of_HSE06's_gap": 22, "G₀W₀'s_level_above_its_valence_band_eV": 1.11, "as_percent_of_its_gap": 21, "steps": [{"from_charge": 3, "to_charge": 2, "G₀W₀'s_level_with_the_atoms_held_eV": 1.76, "r²SCAN's_relaxation_energy_eV": 0.59, "change_in_a_larger_supercell_eV": -0.07}]}, "(0/−1)": {"r²SCAN's_level_as_percent_of_HSE06's_gap": 93, "G₀W₀'s_level_above_its_valence_band_eV": 4.53, "as_percent_of_its_gap": 88, "steps": [{"from_charge": -1, "to_charge": 0, "G₀W₀'s_level_with_the_atoms_held_eV": 3.73, "r²SCAN's_relaxation_energy_eV": 0.78, "change_in_a_larger_supercell_eV": 0.02}]}}}}, "HSE06": {"method": {"name": "HSE06 supercell at one k-point, with the atoms relaxed from where r²SCAN left them after a search in PBEsol, and corrected for its size, with r²SCAN's changes of energy in a larger supercell of 128 atoms", "program": "Our DFT code, after the semilocal runs in VASP 6.6.1, with our own scripts for the search, the relaxations and the size correction", "known_error": "As it's run here, against 9 measured levels of interstitials (all in Si or Ge), this method was 0.13 eV off on average, or 12% of the gap (28% at worst), where guessing mid-gap is 26% off. Any that it didn't find in the gap (2) count as at its edge. That missed our pass mark, since it lacked over a fifth of the levels. It gave no value for 1 more. The tests of the method as it's run here weren't blind: the calculation, and our rules for which values count, were refined after results on those cases had been seen, though nothing was fitted to them."}, "values": {"host_band_gap_eV": 4.54, "stable_charges": [3, 2, 1, 0, -1], "transition_levels": [{"charges": "+3/+2", "above_valence_band_eV": 0.46, "below_conduction_band_eV": 4.08}, {"charges": "+2/+1", "above_valence_band_eV": 1.45, "below_conduction_band_eV": 3.09}, {"charges": "+1/0", "above_valence_band_eV": 3.93, "below_conduction_band_eV": 0.61}, {"charges": "0/-1", "above_valence_band_eV": 4.5, "below_conduction_band_eV": 0.04}], "capture_of_a_carrier": {"charge_before": 2, "captures": "electron", "zero_phonon_line_eV": 3.09, "relaxation_energy_eV": 0.93, "mean_phonon_energy_meV": null, "huang_rhys_factor": null, "classical_barrier_to_nonradiative_capture_eV": null, "emission_peak_if_radiative_eV": 2.16, "emission_width_at_300_K_eV": null}}}, "DD-RSH-CAM": {"method": {"name": "DD-RSH-CAM supercell at one k-point, with the atoms relaxed from where r²SCAN left them after a search in PBEsol, and also from where the other hybrid did, and corrected for its size, with r²SCAN's changes of energy in a larger supercell of 128 atoms", "program": "Our DFT code, after the semilocal runs in VASP 6.6.1, with our own scripts for the search, the relaxations and the size correction", "known_error": "As it's run here, against 9 measured levels of interstitials (all in Si or Ge), this method was 0.23 eV off on average, or 20% of the gap (54% at worst), and mostly too high, where guessing mid-gap is 26% off. Any that it didn't find in the gap (2) count as at its edge. That missed our pass mark, since it lacked over a fifth of the levels. It gave no value for 1 more. The tests of the method as it's run here weren't blind: the calculation, and our rules for which values count, were refined after results on those cases had been seen, though nothing was fitted to them."}, "values": {"host_band_gap_eV": 5.22, "stable_charges": [2, 1, 0], "further_charges_may_be_stable": true, "transition_levels": [{"charges": "+2/+1", "above_valence_band_eV": 2.73, "below_conduction_band_eV": 2.49}, {"charges": "+1/0", "above_valence_band_eV": null, "below_conduction_band_eV": null}], "capture_of_a_carrier": {"charge_before": 1, "captures": "hole", "zero_phonon_line_eV": 2.73, "relaxation_energy_eV": 0.64, "mean_phonon_energy_meV": null, "huang_rhys_factor": null, "classical_barrier_to_nonradiative_capture_eV": null, "emission_peak_if_radiative_eV": 2.09, "emission_width_at_300_K_eV": null}}}}, "agreement": "The functionals r²SCAN, HSE06 and DD-RSH-CAM agree that this defect can turn positive (a donor level), but not on whether it can also turn negative (an acceptor level): in r²SCAN and HSE06 it is stable at a charge of +3, +2, +1, 0 and −1; in DD-RSH-CAM at +2, +1 and 0. A level counts here however deep it is, and needn't dope the crystal. Further charges may be stable in r²SCAN and DD-RSH-CAM. Of the levels that can be compared, (+2/+1) differs most: r²SCAN, HSE06 and DD-RSH-CAM put it 36%, 32% and 52% of the way up their gaps, and differ by 20% of the gap. Levels that aren't settled in DD-RSH-CAM are left out of this comparison, and may differ more. These results aren't independent: the hybrids start from r²SCAN's structures and spins, or from each other's, and try no other charge, and r²SCAN takes HSE06's band edges. At a charge of +2 their spins differ, with a net moment of 1 μB in r²SCAN, 3 μB in HSE06 and 3 μB in DD-RSH-CAM.", "formation_energy_from_the_elements_in_mid_gap": {"about": "The guest comes from its element at 0 K, and any atom that it replaces returns to its own, so no compound limits their chemical potentials. The Fermi level is in the middle of HSE06's gap, and each method has its own lowest charge there. The elements have r²SCAN's structures and magnetic orders in each method, but for weak moments and moves worth under 0.05 eV, and any change that r²SCAN found in a larger supercell is added in each. Unless it's noted otherwise, the r²SCAN and rev-vdW-DF2 values are VASP's, shifted by our DFT code's difference from it on single points in r²SCAN. The HSE06 value comes from the same code and supercells as its levels, with no dispersion forces. The rev-vdW-DF2 value comes from single points in VASP on r²SCAN's structures and spins, at each charge within 0.5 eV of the lowest in r²SCAN. HSE06's and rev-vdW-DF2's formation energies haven't been checked against measurements. HSE06's value rests on elemental Co, and a hybrid is poorly suited to a magnetic metal.", "r²SCAN": {"program": "VASP, shifted towards our DFT code", "charge": 1, "energy_eV": 4.15}, "HSE06": {"program": "our DFT code", "charge": 1, "energy_eV": 3.37, "by_charge_with_fermi_level_at_valence_band_top_eV": {"+3": -0.81, "+2": -0.36, "+1": 1.1, "0": 5.03, "−1": 9.53}}, "rev-vdW-DF2": {"program": "VASP, shifted towards our DFT code", "charge": 1, "energy_eV": 4.61}, "agreement": {"on_the_sign": "they agree", "spread_eV": 1.24, "spread_as_percent_of_the_mean_size": 31}}, "explaining_quantities": {"about": "These are for the first supercell, and the charges that came out stable, except those whose energy is only an estimate. Each functional relaxes from the last one's structure, and stops once it's predicted to gain under 8 meV more (16 in r²SCAN, after its first step), so distances may be a few hundredths of an Å off its own minimum, or still the last one's. One k-point can split bonds that should be equal, by as much as 6% for a soft centre in a narrow gap, and so a splitting of that size doesn't show a real distortion. A guest's move off its site may be false too. Orbitals are Kohn–Sham ones at the supercell's one k-point, which misses the band edges, and count from that functional's own valence-band top with no correction for the cell's charge, so they aren't transition levels. The nearest atoms needn't all be bonded.", "host_band_edges_on_r²SCAN's_structure_with_the_mean_potentials_aligned": {"r²SCAN": {"valence_band_top_eV": 0.0, "conduction_band_bottom_eV": 3.81}, "HSE06": {"valence_band_top_eV": -0.63, "conduction_band_bottom_eV": 3.9}}, "host_static_permittivity_in_r²SCAN_principal_values": [8.3, 8.3, 9.5], "r²SCAN": {"moments_and_shares": "within VASP's atomic spheres", "by_charge": {"+3": {"nearest_atoms_Å": {"N": [1.95, 1.96, 1.96, 2.05, 2.17, 2.17], "Al": [2.21, 2.21, 2.23]}, "largest_move_of_a_host_atom_Å": 0.27, "the_cell's_moment_μB": 0, "highest_filled_orbital": {"eV": -0.24, "percent_on_the_guest": 9}, "lowest_empty_orbital": {"eV": 1.76, "percent_on_the_guest": 66}}, "+2": {"nearest_atoms_Å": {"N": [1.95, 2.03, 2.03, 2.04, 2.27, 2.27], "Al": [2.19, 2.19, 2.22]}, "largest_move_of_a_host_atom_Å": 0.25, "the_cell's_moment_μB": 1, "moment_on_the_guest_μB": 0.89, "highest_filled_orbital": {"eV": 1.21, "percent_on_the_guest": 61}, "lowest_empty_orbital": {"eV": 1.99, "percent_on_the_guest": 66}}, "+1": {"nearest_atoms_Å": {"N": [2.09, 2.09, 2.09, 2.31, 2.31, 2.35], "Al": [2.24, 2.24, 2.25, 2.46, 2.46, 2.52]}, "largest_move_of_a_host_atom_Å": 0.21, "the_cell's_moment_μB": 2, "moment_on_the_guest_μB": 1.76, "highest_filled_orbital": {"eV": 1.5, "percent_on_the_guest": 87}, "lowest_empty_orbital": {"eV": 4.44, "percent_on_the_guest": 78}}, "0": {"nearest_atoms_Å": {"N": [1.86, 2.02, 2.03], "Al": [2.17, 2.18, 2.31]}, "largest_move_of_a_host_atom_Å": 0.2, "the_cell's_moment_μB": 1, "moment_on_the_guest_μB": 0.92, "highest_filled_orbital": {"eV": 2.39, "percent_on_the_guest": 81}, "lowest_empty_orbital": {"eV": 3.65, "percent_on_the_guest": 81}}, "-1": {"nearest_atoms_Å": {"N": [1.95, 1.96, 2.07], "Al": [2.09, 2.2, 2.2, 2.42], "In": [2.41]}, "largest_move_of_a_host_atom_Å": 0.19, "the_cell's_moment_μB": 0, "highest_filled_orbital": {"eV": 2.9, "percent_on_the_guest": 80}, "lowest_empty_orbital": {"eV": 4.58, "percent_on_the_guest": 28}}}}, "HSE06": {"moments_and_shares": "Hirshfeld's and Voronoi's, in our DFT code", "by_charge": {"+3": {"nearest_atoms_Å": {"N": [1.94, 1.95, 1.95, 2.04, 2.15, 2.15], "Al": [2.22, 2.22, 2.24]}, "largest_move_of_a_host_atom_Å": 0.28, "the_cell's_moment_μB": 0, "highest_filled_orbital": {"eV": -0.26, "percent_on_the_guest": 1}, "lowest_empty_orbital": {"eV": 2.96, "percent_on_the_guest": 55}}, "+2": {"nearest_atoms_Å": {"N": [1.96, 1.99, 1.99, 2.17, 2.31, 2.31], "Al": [2.24, 2.25, 2.27]}, "largest_move_of_a_host_atom_Å": 0.27, "the_cell's_moment_μB": 3, "moment_on_the_guest_μB": 2.42, "highest_filled_orbital": {"eV": 0.19, "percent_on_the_guest": 22}, "lowest_empty_orbital": {"eV": 3.52, "percent_on_the_guest": 77}}, "+1": {"nearest_atoms_Å": {"N": [2.08, 2.09, 2.09, 2.3, 2.3, 2.33], "Al": [2.24, 2.24, 2.25, 2.48, 2.48, 2.53]}, "largest_move_of_a_host_atom_Å": 0.22, "the_cell's_moment_μB": 2, "moment_on_the_guest_μB": 1.75, "highest_filled_orbital": {"eV": 1.16, "percent_on_the_guest": 72}, "lowest_empty_orbital": {"eV": 5.34, "percent_on_the_guest": 0}}, "0": {"nearest_atoms_Å": {"N": [1.85, 2.02, 2.03], "Al": [2.18, 2.18, 2.31]}, "largest_move_of_a_host_atom_Å": 0.2, "the_cell's_moment_μB": 1, "moment_on_the_guest_μB": 0.92, "highest_filled_orbital": {"eV": 2.21, "percent_on_the_guest": 65}, "lowest_empty_orbital": {"eV": 5.34, "percent_on_the_guest": 29}}, "-1": {"nearest_atoms_Å": {"N": [1.94, 1.94, 2.07], "Al": [2.09, 2.2, 2.21, 2.42], "In": [2.41]}, "largest_move_of_a_host_atom_Å": 0.2, "the_cell's_moment_μB": 0, "highest_filled_orbital": {"eV": 2.83, "percent_on_the_guest": 61}, "lowest_empty_orbital": {"eV": 5.48, "percent_on_the_guest": 8}}}}, "DD-RSH-CAM": {"moments_and_shares": "Hirshfeld's and Voronoi's, in our DFT code", "by_charge": {"+2": {"nearest_atoms_Å": {"N": [1.99, 2.0, 2.0, 2.17, 2.28, 2.28], "Al": [2.24, 2.24, 2.25]}, "largest_move_of_a_host_atom_Å": 0.27, "the_cell's_moment_μB": 3, "moment_on_the_guest_μB": 2.61, "highest_filled_orbital": {"eV": -0.19, "percent_on_the_guest": 5}, "lowest_empty_orbital": {"eV": 5.99, "percent_on_the_guest": 60}}, "+1": {"nearest_atoms_Å": {"N": [2.11, 2.11, 2.11, 2.27, 2.27, 2.31], "Al": [2.22, 2.22, 2.23, 2.52, 2.52, 2.56]}, "largest_move_of_a_host_atom_Å": 0.22, "the_cell's_moment_μB": 2, "moment_on_the_guest_μB": 1.85, "highest_filled_orbital": {"eV": 0.7, "percent_on_the_guest": 68}, "lowest_empty_orbital": {"eV": 6.11, "percent_on_the_guest": 0}}}}}, "structure": {"host": {"relaxed_in": "r²SCAN", "relaxed_by": "our DFT code", "cell": {"a": 10.17, "b": 6.315, "c": 7.464, "beta": 132.77}, "sites": [["In", "2a", 0, 0, 0], ["Al", "2a", 0.0872, 0, 0.6678], ["Al", "2a", 0.5008, 0, 0.0076], ["Al", "2a", 0.5767, 0, 0.6676], ["Al", "4b", 0.2497, 0.2528, 0.5039], ["Al", "4b", 0.3373, 0.2498, 0.1753], ["N", "2a", 0.2086, 0, 0.0022], ["N", "2a", 0.277, 0, 0.6695], ["N", "2a", 0.6919, 0, 0.0059], ["N", "2a", 0.7506, 0, 0.6437], ["N", "4b", 0.0273, 0.2674, 0.1858], ["N", "4b", 0.439, 0.2528, 0.5054]], "starting_structure": "an ordered model of a disordered alloy, made by putting other elements into a structure from the Materials Project or the Crystallography Open Database and relaxing it with the learned potential PET-OMat"}, "defect_in_r²SCAN": {"supercell_vectors_Å": [[-5.07, 6.315, 5.478], [5.07, 6.315, -5.478], [-5.1, 6.315, -5.481]], "the_16_nearest_atoms_from_the_guest_by_charge_Å": {"+3": [["N", 1.08, 0.0, 1.63], ["N", 1.11, -1.4, -0.8], ["N", 1.11, 1.4, -0.8], ["N", -1.08, 0.0, -1.74], ["N", -1.27, -1.52, 0.88], ["N", -1.27, 1.53, 0.88], ["Al", -0.82, 1.78, -1.01], ["Al", -0.83, -1.79, -1.01], ["Al", -0.88, 0.0, 2.05], ["Al", 1.88, -1.61, 0.94], ["Al", 1.88, 1.61, 0.94], ["Al", 1.89, 0.0, -1.88], ["Al", -0.63, 3.17, 1.81], ["Al", -0.63, -3.18, 1.81], ["Al", -0.63, 0.0, -3.66], ["Al", -3.26, 1.58, 0.9]], "+2": [["N", 1.06, 0.0, 1.64], ["N", 1.13, -1.47, -0.82], ["N", 1.13, 1.47, -0.82], ["N", -1.09, 0.0, -1.73], ["Al", -0.81, 1.79, -0.96], ["Al", -0.81, -1.79, -0.96], ["Al", -0.92, 0.0, 2.02], ["N", -1.34, 1.58, 0.93], ["N", -1.34, -1.58, 0.93], ["Al", 1.85, 0.0, -1.84], ["Al", 1.85, -1.62, 0.94], ["Al", 1.85, 1.62, 0.94], ["Al", -0.66, 0.0, -3.63], ["Al", -0.67, 3.17, 1.83], ["Al", -0.67, -3.17, 1.83], ["In", -3.26, 0.0, -1.83]], "+1": [["N", 0.96, 0.0, -1.85], ["N", 0.94, -1.6, 0.97], ["N", 0.94, 1.6, 0.97], ["Al", -1.06, 1.69, 1.01], ["Al", -1.06, -1.7, 1.01], ["Al", -1.12, 0.0, -1.95], ["N", -1.6, -1.46, -0.8], ["N", -1.6, 1.46, -0.8], ["N", -1.64, 0.0, 1.68], ["Al", 1.63, -1.62, -0.89], ["Al", 1.63, 1.62, -0.89], ["Al", 1.67, 0.0, 1.88], ["In", -0.93, 0.0, 3.65], ["In", -0.96, 3.16, -1.83], ["In", -0.96, -3.16, -1.83], ["N", 1.15, 3.17, -1.82]], "0": [["N", 0.28, 1.63, 0.86], ["N", 0.29, -0.15, -1.99], ["N", 0.55, -1.78, 0.82], ["Al", 0.97, 1.58, -1.14], ["Al", 1.03, -0.21, 1.91], ["Al", 1.02, -1.78, -1.06], ["Al", -1.72, 1.46, 0.85], ["In", -1.67, -1.67, 0.78], ["Al", -1.67, -0.15, -1.89], ["N", -2.25, 1.49, -1.03], ["N", -2.35, -0.01, 1.87], ["N", -2.4, -1.74, -1.19], ["N", 2.81, 1.49, -1.19], ["N", 2.87, -0.24, 1.85], ["N", 2.91, -1.71, -1.02], ["N", 0.29, -0.11, 3.62]], "-1": [["N", 0.54, -1.7, 0.78], ["N", 0.27, 1.78, 0.77], ["N", 0.23, 0.02, -2.06], ["Al", 0.91, -0.06, 1.88], ["Al", 0.94, -1.65, -1.12], ["Al", 0.84, 1.69, -1.14], ["In", -1.72, -1.51, 0.76], ["Al", -1.71, 1.51, 0.79], ["Al", -1.71, -0.01, -1.87], ["N", -2.35, 1.63, -1.07], ["N", -2.47, 0.13, 1.86], ["N", -2.5, -1.6, -1.21], ["N", 2.77, -0.11, 1.83], ["N", 2.71, 1.62, -1.23], ["N", 2.84, -1.59, -1.08], ["N", 0.2, 0.02, 3.61]]}}}, "notes": {"on all the methods": ["Charges from +3 to −3 were calculated, in a supercell of 64 atoms whose images lie 9.8 Å apart. There, at one mean-value k-point, away from Γ, VASP relaxed 180 defect structures with PBEsol, and then, with r²SCAN, the best at each charge that the defect held. A relaxation stops, often at its first step in the second functional, once it is predicted to gain under 4 meV more in the first or 8 meV in the second (16 after its first step), and that gain is counted. One that runs out of steps may have up to 50 meV left. The size correction (after Kumagai and Oba) uses a static permittivity of 8.3 to 9.5 by axis. Of the structures in PBEsol, 60 began from random places, at charges of +3, +2, +1, 0 and −1. Where PBEsol left other forms near the best there, the lowest few were relaxed in r²SCAN too. Last, six in PBEsol began from the best structure of a nearby charge. That stage found no clearly lower state that is counted. Since the first supercell's size can decide between close structures, one more of them, at a charge of −1, was relaxed in r²SCAN in a larger one too. No clearly lower state came of that.", "Only its likeliest places and some random ones were calculated, so a lower one may have been missed.", "A guest that takes a host atom's site, and leaves that atom between the others, can count as this defect too, but the search often misses such forms. The values aren't compared with those of the two as separate defects, which may cost less.", "Only the nearest neighbours are listed, so longer bonds may be left out.", "Every value leaves out spin–orbit coupling, which in r²SCAN hardly changes the host's gap.", "The host was relaxed with its symmetry kept. On a coarser k-mesh that both codes took, VASP's gap with the supercell's PAW files differs from our DFT code's in HSE06 by −0.011 eV (−0.2%), and in DD-RSH-CAM by −0.041 eV (−0.8%). The conduction-band bottom is set by our DFT code's gap, so depths below it from VASP's cells would change by as much against VASP's own.", "DD-RSH-CAM's share of exact exchange comes from the electronic permittivity in r²SCAN, and wasn't made self-consistent. Fitted to the screening in the random-phase approximation on r²SCAN's bands, its inverse range is 1.43 Å⁻¹.", "The search can still miss a lower structure. In 91 settled defects of a random sample, twelve further random starting structures at each charge that they held lowered the least energy at some Fermi level by over 0.1 eV in 11, in r²SCAN's first supercell. The median of those falls was 0.4 eV (17% of the gap), and the largest 1.9 eV. Counting unstable charges too, 27 of 424 states fell by over 0.1 eV. This record's values include no such further random structures.", "To scale any error here, 0.1 eV is 2.2% of this crystal's gap in HSE06. The tests and other runs of ours that the methods' notes cite mostly used earlier builds of the programs."], "on r²SCAN": ["Aligned by the mean electrostatic potential, HSE06's valence-band top lies 0.63 eV below r²SCAN's, and its conduction-band bottom 0.09 eV above r²SCAN's, whose gap is 3.81 eV with the supercell's settings. Unless it is said below, a deep level stays put while those edges move, so its depth changes by that edge's shift.", "With r²SCAN, VASP also relaxed the states that are stable or nearly so in a larger supercell, of 128 atoms whose images lie 12.0 Å apart, and corrected them likewise. That changed their energies by +0.05 eV at +3, −0.02 eV at +2, 0.00 eV at +1, 0.00 eV at 0 and +0.01 eV at −1. The results include those changes, while the structures and the relaxation that follows a capture are the first cell's. Any other charge takes the change of the nearest one that was repeated. Counting from the valence-band top, the first cell alone gave (+3/+2) at 1.04 eV; (+2/+1) at 1.59 eV; (+1/0) at 3.63 eV; (0/−1) at 4.19 eV.", "At a charge of +3, it has 6 N at 1.95 to 2.17 Å and 3 Al at 2.22 Å. At a charge of +2, with one unpaired electron and 81% of the atoms' spin on one Co, it has 6 N at 1.95 to 2.27 Å and 3 Al at 2.19 to 2.22 Å. At a charge of +1, with two unpaired electrons and 88% of the atoms' spin on one Co, it has 6 N at 2.09 to 2.35 Å and 6 Al at 2.24 to 2.52 Å. At a charge of 0, with one unpaired electron and 88% of the atoms' spin on one Co, it has 3 N at 1.86 to 2.03 Å and 2 Al at 2.18 Å. At a charge of −1, it has 3 N at 1.95 to 2.07 Å and 3 Al at 2.09 to 2.20 Å.", "By these energies the crystal can't form from N₂ at 1000 K and 1 bar (−1.03 eV for N), so, of the growths that its competing phases allow, the one that needs the least of that gas is taken, whether or not it is the best. These energies put the crystal 45 meV per atom above its competing phases of other formulas, so it is taken as level with them, which narrows the chemical potentials' range or fixes them. From its element at 0 K, whatever else that would form, it costs 0.07 eV less.", "At a charge of +2 the defect can capture an electron from the conduction-band bottom, which frees 2.92 eV. The atoms then rearrange, by 21.2 amu^½ Å in mass-weighted distance, and give 0.82 eV to phonons, so the emission peaks at 2.10 eV. Of that relaxation, 0.20 eV is the correction for the cell's size, mostly for the ions' polarisation beyond it. The motion and its forces are only those within the cell. An atom moves by 1.5 Å or more, even to the nearest copy of the final structure. Any error in HSE06's gap passes into these energies. So this capture's relaxation may include a step from one well to another, which one pair of parabolas doesn't describe, and no phonon energy, Huang–Rhys factor, barrier or width is given. This isn't the light of a transition within Co's own d or f shells, which wasn't calculated. In our tests of an earlier version of this method in GaN, emission peaks were 0.15 to 0.9 eV too low, or 4 to 26% of its gap.", "Where Co has a partly filled d or f shell, its levels are less sure, since r²SCAN misplaces such a shell.", "With the Fermi level at the valence-band top, the formation energy is 20.68 eV at a charge of −3. By these runs that charge is never stable, and in a larger cell the defect may not keep it.", "With the Fermi level less than 0.21 eV above the valence-band top its energy is below zero, so it would form until it had pushed the Fermi level back.", "The size correction reaches 2.7 eV in the first supercell, so the energy at a charge of +3 is less sure. HSE06 often makes so wide a gap too narrow, by a few tenths of an eV or, in the widest, by over 2 eV, so levels may lie further from one edge or both than is given, and one just inside the true gap may be missed. The edges' error also passes into the formation energies of charged states, and of those with a shallow or localised carrier.", "The chemical potentials rest on energies at 0 K in r²SCAN, by our DFT code, of the elements, the host and any competing phases, each relaxed within its symmetry and searched for lower magnetic states in small cells. Those phases were picked from lists of known and predicted crystals by earlier calculations and learned potentials' estimates, so one may have been missed. Unmeasured cells that seem to be only the host with a little of the guest weren't counted.", "No charge more positive than +3 was calculated, though it may reach one, so a level may be missing, and the formation energy too high."], "on HSE06": ["Our DFT code then relaxed the perfect cell and eight of the defect's structures in HSE06, on the same lattice. The perfect cell's atoms moved by up to 0.01 Å, which gained 0.01 eV, and the defect's structures were given the same moves beforehand. The valence-band top and the gap of 4.54 eV are HSE06's by our DFT code for the crystal's own cell, whose atoms were relaxed likewise, but on a k-mesh and with its symmetry kept. That widened the gap by 0.01 eV.", "At each structure's end our DFT code searched for a lower electronic state, with the net spin free. The atoms were held in that search, so it can miss a state that is lower only once they have moved. For the states that count it found none more than 0.03 eV lower.", "With r²SCAN, VASP also relaxed the states that are stable or nearly so in a larger supercell, of 128 atoms whose images lie 12.0 Å apart, and corrected them likewise. That changed their energies by +0.05 eV at +3, −0.02 eV at +2, 0.00 eV at +1, 0.00 eV at 0 and +0.01 eV at −1. HSE06 wasn't run in that cell, and its energies at those charges are given the same changes. Any other charge takes the change of the nearest one that was repeated.", "As the Fermi level rises through the gap, the defect's charge goes from +3 to +2, then +1, then 0, then −1. (+3/+2) lies 0.46 eV above the valence-band top and 4.08 eV below the conduction-band bottom. (+2/+1) lies 1.45 eV above the valence-band top and 3.09 eV below the conduction-band bottom. (+1/0) lies 3.93 eV above the valence-band top and 0.61 eV below the conduction-band bottom. (0/−1) lies 4.50 eV above the valence-band top and 0.04 eV below the conduction-band bottom.", "Counting from the valence-band top, the study from r²SCAN's energies, in HSE06's gap of 4.53 eV on r²SCAN's structure, has (+3/+2) at 0.97 eV; (+2/+1) at 1.61 eV; (+1/0) at 3.62 eV; (0/−1) at 4.21 eV.", "At a charge of +3, it has 6 N at 1.94 to 2.15 Å and 3 Al at 2.22 Å. At a charge of +2, with three unpaired electrons and 80% of the atoms' spin on one Co, it has 6 N at 1.96 to 2.31 Å and 3 Al at 2.24 to 2.27 Å. At a charge of +1, with two unpaired electrons and 87% of the atoms' spin on one Co, it has 6 N at 2.08 to 2.33 Å and 6 Al at 2.24 to 2.53 Å. At a charge of 0, with one unpaired electron and 85% of the atoms' spin on one Co, it has 3 N at 1.85 to 2.03 Å and 2 Al at 2.18 Å. At a charge of −1, it has 3 N at 1.94 to 2.07 Å and 3 Al at 2.09 to 2.21 Å.", "The defect's own relaxation in HSE06 gained 0.02 eV at +3, 0.01 eV at +2, 0.01 eV at +1, 0.02 eV at 0, 0.02 eV at −1, 0.09 eV at −2 and 0.02 eV at −3.", "At a charge of +2 the defect can capture an electron from the conduction-band bottom, which frees 3.09 eV. The atoms then rearrange, by 20.4 amu^½ Å in mass-weighted distance, and give 0.93 eV to phonons, so the emission peaks at 2.16 eV. Of that relaxation, 0.24 eV is the correction for the cell's size, mostly for the ions' polarisation beyond it. The motion and its forces are only those within the cell. An atom moves by 1.5 Å or more, even to the nearest copy of the final structure. Any error in HSE06's gap passes into these energies. So this capture's relaxation may include a step from one well to another, which one pair of parabolas doesn't describe, and no phonon energy, Huang–Rhys factor, barrier or width is given. This isn't the light of a transition within Co's own d or f shells, which wasn't calculated. This hybrid's light, as it's calculated here, wasn't checked against measurement.", "Where Co has a partly filled d or f shell, its levels are less sure, since its starting structures and spins come from semilocal functionals, and a hybrid too can misplace such a shell.", "The level (0/−1) lies so near the conduction-band bottom that the charge −1 may not be stable. HSE06 often makes so wide a gap too narrow, by a few tenths of an eV or, in the widest, by over 2 eV, so levels may lie further from one edge or both than is given, and one just inside the true gap may be missed."], "on DD-RSH-CAM": ["Our DFT code then relaxed the perfect cell and nine of the defect's structures in DD-RSH-CAM, on the same lattice. The perfect cell's atoms moved by up to 0.01 Å, which gained 0.01 eV, and the defect's structures were given the same moves beforehand. The valence-band top and the gap of 5.22 eV are DD-RSH-CAM's by our DFT code for the crystal's own cell, whose atoms were relaxed likewise, but on a k-mesh and with its symmetry kept. That widened the gap by 0.01 eV. DD-RSH-CAM's share of exact exchange falls from 100% at short range to 22% at long range, which is the inverse of the crystal's electronic permittivity, and is half way between at 0.3 Å.", "At each structure's end our DFT code searched for a lower electronic state, with the net spin free. The atoms were held in that search, so it can miss a state that is lower only once they have moved. At a charge of +2 the state that counts is that search's, with three unpaired electrons, and lies 0.91 eV below the state with one unpaired electron from which the search began, which is part of its gain on relaxing. At a charge of −1 the state that counts is that search's, with opposed moments and no net spin, and lies 0.40 eV below the state with no net spin from which the search began, which is part of its gain on relaxing. At a charge of −3 the state that counts is that search's, with opposed moments and no net spin, and lies 0.57 eV below the state with no net spin from which the search began, which is part of its gain on relaxing.", "At a charge of −1 the defect was also relaxed from the structure and spin that it has in HSE06, which gave no clearly lower state that it holds tightly.", "With r²SCAN, VASP also relaxed the states that are stable or nearly so in a larger supercell, of 128 atoms whose images lie 12.0 Å apart, and corrected them likewise. That changed their energies by +0.05 eV at +3, −0.02 eV at +2, 0.00 eV at +1, 0.00 eV at 0 and +0.01 eV at −1. DD-RSH-CAM wasn't run in that cell, and its energies at those charges are given the same changes. Any other charge takes the change of the nearest one that was repeated.", "As the Fermi level rises through the gap, the defect's charge goes from +2 to +1, then 0. (+2/+1) lies 2.73 eV above the valence-band top and 2.49 eV below the conduction-band bottom. (+1/0) isn't settled: at a charge of 0, a further electron may well be held like the one before it, but this method can't show by how much. It isn't known whether the defect can turn negative.", "Counting from the valence-band top, the study from r²SCAN's energies, in HSE06's gap of 4.5 eV, has (+3/+2) at 0.97 eV; (+2/+1) at 1.61 eV; (+1/0) at 3.62 eV; (0/−1) at 4.21 eV. That puts (+3/+2) 3.56 eV, (+2/+1) 2.92 eV, (+1/0) 0.91 eV and (0/−1) 0.32 eV below HSE06's conduction-band bottom.", "At a charge of +2, with three unpaired electrons and 87% of the atoms' spin on one Co, it has 6 N at 1.99 to 2.28 Å and 3 Al at 2.24 Å. At a charge of +1, with two unpaired electrons and 91% of the atoms' spin on one Co, it has 6 N at 2.11 to 2.31 Å and 6 Al at 2.22 to 2.56 Å.", "At a charge of −1 it can rearrange, but the best such structure that was found misses being stable by 0.52 eV where it comes nearest: it has 3 N at 1.94 to 2.20 Å and 2 Al at 2.16 to 2.27 Å.", "The defect's own relaxation in DD-RSH-CAM gained 0.06 eV at +3, 0.95 eV at +2, 0.03 eV at +1, 0.02 eV at 0, 0.83 eV at −1, 0.40 eV at −2 and 0.61 eV at −3.", "At a charge of +1 the defect can capture a hole from the valence-band top, which frees 2.73 eV. The atoms then rearrange, by 20.3 amu^½ Å in mass-weighted distance, and give 0.64 eV to phonons, so the emission peaks at 2.09 eV. Of that relaxation, 0.23 eV is the correction for the cell's size, mostly for the ions' polarisation beyond it. The motion and its forces are only those within the cell. An atom moves by 1.5 Å or more, even to the nearest copy of the final structure. Any error in DD-RSH-CAM's gap passes into these energies. So this capture's relaxation may include a step from one well to another, which one pair of parabolas doesn't describe, and no phonon energy, Huang–Rhys factor, barrier or width is given. This isn't the light of a transition within Co's own d or f shells, which wasn't calculated. This hybrid's light, as it's calculated here, wasn't checked against measurement.", "Where Co has a partly filled d or f shell, its levels are less sure, since its starting structures and spins come from semilocal functionals, and a hybrid too can misplace such a shell.", "These further numbers aren't settled. By DD-RSH-CAM's own states, at +3, +2, +1, 0, −1, −2 and −3, (+1/0) lies 0.46 eV inside the conduction band."]}, "run_times": ["HSE06 single point, with a search for lower states, in our DFT code, 2 runs (64 to 65 atoms): 89 to 254 s each on 8 vCPUs (AMD EPYC, Intel Xeon).", "HSE06 relaxation, with a search for lower states, in our DFT code, 9 runs (64 to 65 atoms): 68 to 742 s each on 8 vCPUs (AMD EPYC, Intel Xeon).", "HSE06 band edges of the host in our DFT code (16 atoms): 20 s on 16 vCPUs (AMD EPYC).", "HSE06 relaxation of the host's own cell in our DFT code (16 atoms): 82 s on 8 vCPUs (Intel Xeon).", "HSE06 band edges of the host in our DFT code (16 atoms): 69 s on 8 vCPUs (Intel Xeon).", "DD-RSH-CAM single point, with a search for lower states, in our DFT code, 2 runs (64 to 65 atoms): 201 to 1,149 s each on 8 vCPUs (AMD EPYC, Intel Xeon).", "DD-RSH-CAM relaxation, with a search for lower states, in our DFT code, 10 runs (64 to 65 atoms): 85 to 3,751 s each on 8 vCPUs (AMD EPYC, Intel Xeon).", "DD-RSH-CAM band edges of the host in our DFT code (16 atoms): 29 s on 16 vCPUs (AMD EPYC).", "DD-RSH-CAM relaxation of the host's own cell in our DFT code (16 atoms): 123 s on 8 vCPUs (Intel Xeon).", "DD-RSH-CAM band edges of the host in our DFT code (16 atoms): 55 s on 8 vCPUs (Intel Xeon).", "HSE06 single point of a reference in our DFT code (2 atoms): 349 s on 8 vCPUs (AMD EPYC).", "r²SCAN single point, with a search for lower states, in our DFT code, 6 runs (64 to 65 atoms): 17 to 54 s each on 8 vCPUs (AMD EPYC).", "r²SCAN single point of a reference in our DFT code (2 atoms): 28 s on 8 vCPUs (AMD EPYC).", "G₀W₀ of the host in our DFT code (16 atoms): 14 s on 16 vCPUs (AMD EPYC).", "G₀W₀ of a doped supercell in our DFT code, 2 runs (65 atoms): 31 s each on 16 vCPUs (Intel Xeon)."]}